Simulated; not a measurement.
{"formula": "Hg3ZnS4", "space_group": "P-43m", "property": "surface energy and band edges", "of": {"face": "(1 0 0)", "termination": "half a plane of Hg, with 2 S at 1.53 Å beneath it as cut"}, "method": {"name": "r²SCAN+rVV10 on a slab, with HSE06 for the band edges that are marked so", "program": "dft", "known_error": "In our tests on ten faces, ionisation energies were on average 0.4 eV off in HSE06 and 0.8 in r²SCAN, and up to 1.1 and 1.7 too low (MgO), and seven faces' affinities 0.3 and 0.4 eV off on average, and up to 0.9 and 1.2; the surface energy is untested."}, "notes": ["The cut leaves half of one plane on each side, and a face that ends in a whole plane can have very different values.", "The cut breaks 12.1 Hg–S (2.55 Å) bonds per nm², for the two new faces together.", "The slab is bare and stoichiometric. A learned potential (PET-OMat) chose its cut and starting positions, from which r²SCAN+rVV10 relaxed it, with its middle held. A reconstruction may have been missed.", "The values leave out spin–orbit coupling."], "caution": "Some of these results are doubtful; see the notes after them.", "structure": {"cell": {"a": 5.757}, "sites": [["Hg", "3c", 0, 0.5, 0.5], ["Zn", "1a", 0, 0, 0], ["S", "4e", 0.2343, 0.2343, 0.2343]], "relaxed_in": "r²SCAN+rVV10", "starting_structure": "a calculated one from the Alexandria database", "slab": {"atoms": 32, "thickness_A": 23.0, "surface_cell": {"a": 5.76, "b": 5.76, "gamma": 90.0}}}, "values": {"surface_energy_J_per_m2": 0.35, "ionisation_energy_eV": 5.64, "electron_affinity_eV": 5.24, "ionisation_energy_hse06_eV": 5.98, "electron_affinity_hse06_eV": 4.93, "gap_at_face_eV": 0.4, "tensile_surface_stress_averaged_over_directions_N_per_m": 0.2, "outer_atoms_move_out_from_slab_middle_A": {"Hg": -1.19}}, "ground_state": {"method": "r²SCAN+rVV10", "program": "dft", "energy_above_hull_meV_per_atom": 42, "magnetic_order": "none"}, "notes_on_the_results": {"notes": ["Those differ slightly, which adds to the error of any difference between the runs, and can by itself fail a check.", "Relaxing moves Hg atoms by up to 1.2 Å, so the values are of a face that has rearranged, and may no longer end as it was cut.", "The remaining notes are on the crystal's structure and ground state.", "In r²SCAN+rVV10, a gap as narrow as this crystal's is often half the real one, or less."]}, "run_times": {"this_property": ["The learned potential PET-OMat, first guess at the structure, which DFT may not use (8 atoms): 7 s on 4 vCPUs (AMD EPYC).", "The learned potential PET-OMat, screening and relaxations of candidate slabs, 3 runs (at most 128 atoms): from 42 s (1 face) to 4.9 min (9 faces) on 16 vCPUs (Intel Xeon), summing to 7.6 min.", "r²SCAN+rVV10 relaxation in a fixed cell, 2 runs (24 atoms, cell with vacuum): 54 s (12 k-points, 4 steps) and 55 s (16 k-points, 5 steps) on 4 vCPUs (Intel Xeon).", "r²SCAN+rVV10 relaxation in a fixed cell, 5 runs (cell with vacuum): from 21 s (32 atoms, 16 k-points, 4 steps) to 64 s (48 atoms, 8 k-points, 4 steps) on 16 vCPUs (AMD EPYC), summing to 3.9 min.", "r²SCAN+rVV10 single point, 6 runs: from 7 s (8 atoms, 150 k-points) to 1.7 min (24 atoms, 20 k-points, cell with vacuum) on 4 vCPUs, summing to 3.1 min.", "r²SCAN+rVV10 single point, 6 runs (cell with vacuum): from 15 s (32 atoms, 25 k-points) to 92 s (72 atoms, 10 k-points) on 16 vCPUs (AMD EPYC), summing to 4.4 min.", "r²SCAN+rVV10 single point with band energies (32 atoms, 25 k-points, bands at 20 k-points, cell with vacuum): 36 s on 16 vCPUs (AMD EPYC).", "r²SCAN+rVV10 single point with band energies (8 atoms, 5×5×5 k-mesh, bands at 1 k-point): 9 s on 4 vCPUs (AMD EPYC).", "HSE06 single point with band energies (8 atoms, 5×5×5 k-mesh, bands at 2 k-points): 26 s on 16 vCPUs (AMD EPYC).", "HSE06 single point (24 atoms, 9 k-points, cell with vacuum): 3.4 min on 16 vCPUs (AMD EPYC).", "r²SCAN+rVV10 single point (40 atoms, 20 k-points, cell with vacuum): 39 s on 16 vCPUs (AMD EPYC).", "r²SCAN+rVV10 single point, 2 runs (24 atoms, 6 k-points, cell with vacuum): 21 to 26 s each on 4 vCPUs (AMD EPYC).", "r²SCAN+rVV10 single point with band energies, 2 runs (40 atoms, 20 k-points, cell with vacuum): 66 s (bands at 22 k-points) and 92 s (bands at 29 k-points) on 16 vCPUs (AMD EPYC).", "HSE06 single point, 2 runs (24 atoms, 6 k-points, cell with vacuum): 53 to 60 s each on 16 vCPUs (AMD EPYC).", "Together these used 7.2 vCPU-hours.", "These runs were for 4 cuts of its faces together."]}}